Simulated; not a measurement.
{"formula": "CaSc3Al8", "space_group": "R3m", "property": "orbital make-up of the electronic states", "method": {"name": "r²SCAN, with Löwdin's projections of the states", "program": "our DFT code", "known_error": "In our tests on 61 crystals, our DFT code and VASP agreed within 0.05 eV on a centre and 1 point on a share nine times in ten, but another choice of orbitals often changes a share by 10 to 60% of itself, and typically moves a centre by 0.1 eV, or by 0.3 for an early metal's d and 0.7 for a metal's p."}, "notes": ["Our DFT code projects the states on free atoms' orbitals, made orthogonal by Löwdin's method, and our own script averages over energy, so counts and shares are approximate.", "A shell's centre is the mean energy of the middle 80% of its filled states, over all its element's atoms, and its marks are the means around their 10% and 90% points. Its count includes its share of the bonds, so a formally empty shell has one too.", "Energies are from the Fermi level, and states are counted down to −17 eV. A shell may have gaps between its marks, so its centre is a mean and needn't be a level. Weight in a distant band can pull a mark far out, and the centre too.", "Densities of states are of both spins, and are converged to about 5%, except beside narrow peaks and in dips. Those at the Fermi level are averaged over about 0.1 eV, so beside a steep edge they take in its tail.", "The rest of the states lies in shells that aren't named, such as most elements' outer s, or in no orbital, as between the atoms. Most metals' empty p shells aren't projected on, so their neighbours' counts and shares take in part of that weight.", "The empty d shell of Ca is projected on for the shares, and not for the counts.", "The d shells of Ca and Sc are wide enough to take in part of the neighbours' states, so their weight in the filled states and at the Fermi level can be too high."], "structure": {"cell": {"a": 5.415, "c": 26.525}, "sites": [["Ca", "3a", 0, 0, 0], ["Sc", "3a", 0, 0, 0.1264], ["Sc", "3a", 0, 0, 0.5001], ["Sc", "3a", 0, 0, 0.6237], ["Al", "3a", 0, 0, 0.3124], ["Al", "3a", 0, 0, 0.8126], ["Al", "9b", 0.1658, 0.8342, 0.398], ["Al", "9b", 0.168, 0.832, 0.894]], "relaxed_in": "r²SCAN", "starting_structure": "a calculated one from the Alexandria database"}, "values": {"filled_shells": {"Sc 3d": {"electrons_per_atom": 1.9, "centre_eV": -1.42, "lower_mark_eV": -4.4, "upper_mark_eV": -0.2}, "Al 3p": {"electrons_per_atom": 2.4, "centre_eV": -3.28, "lower_mark_eV": -7.4, "upper_mark_eV": -0.7}}, "states_at_the_fermi_level_per_eV_per_atom": 0.66, "mean_states_per_eV_per_atom_in_ranges_from_the_fermi_level": {"−1.5 to 0 eV": 0.51, "−0.3 to 0 eV": 0.58, "0 to 0.3 eV": 0.54, "0 to 1.5 eV": 0.53}, "shares_at_the_fermi_level_percent": {"Sc 3d": 49, "Al 3p": 32, "Ca 3d": 7, "the rest": 12}, "states_at_the_fermi_level_per_eV_per_atom_of_its_element": {"Ca 3d": 0.57, "Sc 3d": 1.3, "Al 3p": 0.31}}, "ground_state": {"method": "r²SCAN", "program": "our DFT code", "energy_above_hull_meV_per_atom": 28, "magnetic_order": "none"}, "notes_on_the_results": {"notes": ["Within 1.5 eV of the Fermi level the density of states, per eV and atom and averaged over about 0.1 eV, is highest (0.98) at the upper end of that range. Within 1.5 eV of the Fermi level it is lowest (0.29) at +0.65 eV."]}, "run_times": {"this_property": ["Our DFT code, r²SCAN single point with density of states, 2 runs (12 atoms, 8×8×8 k-mesh, 14×14×14 k-mesh for the density of states): 32 to 48 s each on 16 vCPUs (AMD EPYC).", "Of these, the runs added for the analysis of the shells (methods run: r²SCAN) used 8.5 vCPU-minutes.", "Of these, the runs added for the analysis of the Fermi level (methods run: r²SCAN) used 13 vCPU-minutes.", "A calculation may also rest on runs that weren't added for it."]}}